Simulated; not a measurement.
{"series": "A metal's adatom takes a ligand from the terrace and desorbs (the metal and its face: Ta on Ta(110); the element that it takes: Br; the atoms of that element that it already has: 4; its other ligands, which are O atoms: 0)", "what_changes": "the atoms of that element on the cell's terrace", "about": "These values are gathered from the members' own records, and the series may have further members that aren't given here. A pair of members is compared in the methods that have both. The methods disagree on it if two put it in opposite orders, each by more than any stated margin, and it's otherwise too close to tell if one is within that margin. Signs are counted likewise. A percentage is null where the mean size is within the margin. Agreement between methods doesn't show that they're right.", "quantities": [{"quantity": "the reaction energy of the ligand's uptake, to the lowest adsorbed product found, in eV", "methods_and_checks": ["Plane-wave PAW DFT on slabs in the DFT code, with no zero-point terms. A learned potential proposed the structures, r²SCAN+rVV10 converged them, and any other method is a single point on those. This sort of step hasn't been checked against measurements. In a related check of 14 measured bonds of H, O, Cl and I atoms to metals, r²SCAN+rVV10 overbound by a mean 12% (28% in the four with a halogen), where RPBE erred by 5%. RPBE has no dispersion term, so can put a state that dispersion binds, as it does a large adsorbed molecule, far too high. The methods' agreement is therefore also counted without it."], "members": [{"member": "1", "note": "Its own record lists a doubt. One of its adsorbed product's ligands still sits in a hollow of the terrace.", "r²SCAN+rVV10": 0.74, "rev-vdW-DF2": 0.73, "RPBE": 0.5}, {"member": "4", "note": "Its own record lists a doubt. It counts from a form of the surface 0.37 eV below the prepared one. One of its adsorbed product's ligands still sits in a hollow of the terrace.", "r²SCAN+rVV10": 0.54, "rev-vdW-DF2": 0.46}]}, {"quantity": "the desorption energy of the lowest adsorbed product found, in eV", "methods_and_checks": ["Plane-wave PAW DFT on slabs in the DFT code, with no zero-point terms. A learned potential proposed the structures, r²SCAN+rVV10 converged them, and any other method is a single point on those. This sort of step hasn't been checked against measurements. In a related check of 14 measured bonds of H, O, Cl and I atoms to metals, r²SCAN+rVV10 overbound by a mean 12% (28% in the four with a halogen), where RPBE erred by 5%. RPBE has no dispersion term, so can put a state that dispersion binds, as it does a large adsorbed molecule, far too high. The methods' agreement is therefore also counted without it."], "members": [{"member": "1", "note": "Its own record lists a doubt. One of its adsorbed product's ligands still sits in a hollow of the terrace.", "r²SCAN+rVV10": 6.75, "rev-vdW-DF2": 5.68, "RPBE": 3.46}, {"member": "4", "note": "Its own record lists a doubt. One of its adsorbed product's ligands still sits in a hollow of the terrace.", "r²SCAN+rVV10": 6.16, "rev-vdW-DF2": 5.29, "RPBE": 2.85}], "agreement": {"margin": 0.03, "all methods but RPBE": {"on_each_member's_sign": {"agree": 2, "disagree": 0}, "on_each_pair's_order": {"agree": 1, "disagree": 0}}, "all methods": {"on_each_member's_sign": {"agree": 2, "disagree": 0}, "on_each_pair's_order": {"agree": 1, "disagree": 0}}, "rev-vdW-DF2 against r²SCAN+rVV10": {"on_each_member's_sign": {"agree": 2, "disagree": 0}, "on_each_pair's_order": {"agree": 1, "disagree": 0}, "mean_difference": -0.97, "mean_absolute_difference_as_percent_of_the_mean_size": 15.0, "mean_absolute_difference_in_changes_between_members_as_percent_of_their_mean_size": 33.9}, "RPBE against r²SCAN+rVV10": {"on_each_member's_sign": {"agree": 2, "disagree": 0}, "on_each_pair's_order": {"agree": 1, "disagree": 0}, "mean_difference": -3.3, "mean_absolute_difference_as_percent_of_the_mean_size": 51.1, "mean_absolute_difference_in_changes_between_members_as_percent_of_their_mean_size": 3.4}}}, {"quantity": "the reaction energy, to the product in the gas, in eV", "methods_and_checks": ["Plane-wave PAW DFT on slabs in the DFT code, with no zero-point terms. A learned potential proposed the structures, r²SCAN+rVV10 converged them, and any other method is a single point on those. This sort of step hasn't been checked against measurements. In a related check of 14 measured bonds of H, O, Cl and I atoms to metals, r²SCAN+rVV10 overbound by a mean 12% (28% in the four with a halogen), where RPBE erred by 5%. RPBE has no dispersion term, so can put a state that dispersion binds, as it does a large adsorbed molecule, far too high. The methods' agreement is therefore also counted without it."], "members": [{"member": "1", "note": "Its own record lists a doubt. One of its adsorbed product's ligands still sits in a hollow of the terrace.", "r²SCAN+rVV10": 7.48, "rev-vdW-DF2": 6.4, "RPBE": 3.96}, {"member": "4", "note": "Its own record lists a doubt. It counts from a form of the surface 0.37 eV below the prepared one. One of its adsorbed product's ligands still sits in a hollow of the terrace.", "r²SCAN+rVV10": 6.7, "rev-vdW-DF2": 5.75, "RPBE": 3.01}], "agreement": {"margin": 0.03, "all methods but RPBE": {"on_each_member's_sign": {"agree": 2, "disagree": 0}, "on_each_pair's_order": {"agree": 1, "disagree": 0}}, "all methods": {"on_each_member's_sign": {"agree": 2, "disagree": 0}, "on_each_pair's_order": {"agree": 1, "disagree": 0}}, "rev-vdW-DF2 against r²SCAN+rVV10": {"on_each_member's_sign": {"agree": 2, "disagree": 0}, "on_each_pair's_order": {"agree": 1, "disagree": 0}, "mean_difference": -1.02, "mean_absolute_difference_as_percent_of_the_mean_size": 14.3, "mean_absolute_difference_in_changes_between_members_as_percent_of_their_mean_size": 16.7}, "RPBE against r²SCAN+rVV10": {"on_each_member's_sign": {"agree": 2, "disagree": 0}, "on_each_pair's_order": {"agree": 1, "disagree": 0}, "mean_difference": -3.61, "mean_absolute_difference_as_percent_of_the_mean_size": 50.8, "mean_absolute_difference_in_changes_between_members_as_percent_of_their_mean_size": 21.8}}}]}